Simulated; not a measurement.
{"formula": "CuAl2", "space_group": "I4/mcm", "property": "dilute substitutional solute", "of": {"solute": "V"}, "method": {"name": "r²SCAN supercell, relaxed in a fixed cell and corrected for its strain", "program": "dft", "known_error": "In pure non-magnetic metals, plain r²SCAN missed 22 measured heats of solution by 0.13 eV on average and up to 0.5, 32 changes of volume by 0.6 Å³ and up to 3.8, with transition metals' the worst, and 18 bindings with a vacancy by 0.07 eV and up to 0.2, and all three heats at saturation were 0.3 to 0.7 eV too high; no compound was checked."}, "notes": ["One atom of V took the place of one of Al or Cu in a supercell of 48 atoms that repeats every 9.6 Å, and the atoms were relaxed in the fixed cell. Each of two unlike sites was calculated.", "No site between the atoms was calculated. Each relaxation kept its starting symmetry, so a lower form with less would have been missed. Zero-point motion and the entropy of vibrations are left out.", "The remaining notes are on the crystal's structure and ground state.", "A real form can lie above another if it is made at high pressure or temperature. DFT can also misrank two forms, as r²SCAN puts rutile above anatase, and hcp Co above bcc."], "structure": {"cell": {"a": 5.997, "c": 4.805}, "sites": [["Cu", "4a", 0, 0, 0.25], ["Al", "8h", 0.1594, 0.6594, 0]], "relaxed_in": "r²SCAN", "starting_structure": "a measured one from the Crystallography Open Database"}, "values": {"replaces": "Al", "heat_of_solution_from_its_element_eV": 0.29, "chemical_potential_of_the_replaced_atom_for_that_heat_from_its_element_eV": 0.0, "heat_of_solution_at_saturation_eV": 1.64, "change_of_volume_Å3_per_solute_atom": -1.1, "solute_moment_μB": 2.0}, "ground_state": {"method": "r²SCAN", "program": "dft", "energy_above_hull_meV_per_atom": 52, "magnetic_order": "none"}, "notes_on_the_results": {"notes": ["Its heat of solution on Al is 0.29 eV, counted from bcc V (space group Im-3m). That is for the growth of the host that favours the solute most, with a chemical potential, counted from the element at 0 K, of 0.00 eV for Al, in equilibrium with solid Cu₂Al₃ from the Materials Project. It would be 0.65 eV on Cu, in the growth that favours each. At saturation the heat on Al is 1.64 eV, with chemical potentials, counted from the elements at 0 K, of −1.35 eV for V and 0.00 eV for Al, in equilibrium with solid Cu₂Al₃ from the Materials Project and solid VAl₃ from the Materials Project. The higher that is, the less dissolves.", "Relaxing moves the nearest atoms: 4 Cu by 0.03 Å outwards on average; 3 Al by between 0.13 Å inwards and 0.27 Å outwards. By the cell's stress and the host's bulk modulus, each atom of V would shrink the crystal by 1.1 Å³, or 7% of a mean atom's volume. The V has a moment of 2.05 μB. A real solute's may fluctuate or be screened, which this calculation can't show, and its size and heat depend on it.", "The remaining notes are on the crystal's structure and ground state.", "The crystal lies 52 meV per atom above another structure of this formula, one from the Materials Project in space group Fm-3m."]}, "run_times": {"this_property": ["Choice of a supercell: 2 s on 16 vCPUs (Intel Xeon).", "r²SCAN single point, 3 runs (6 atoms, 12×12×12 k-mesh): 9 to 13 s each on 4 vCPUs, summing to 32 s.", "r²SCAN single point, 4 runs (48 atoms, spin-polarised): from 26 s (3×3×3 k-mesh) to 4.4 min (6×6×6 k-mesh) on 16 vCPUs (AMD EPYC), summing to 7.5 min.", "r²SCAN relaxation in a fixed cell, 6 runs (48 atoms, 3×3×3 k-mesh): from 19 s (5 steps) to 60 s (spin-polarised, 4 steps) on 16 vCPUs (AMD EPYC), summing to 3.2 min.", "Together these used 2.9 vCPU-hours.", "Its runs, timed or not, include those on the perfect crystal, but not any shared ones behind its elements' energies and its competing phases."]}}